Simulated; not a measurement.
{"formula": "CaWO4", "space_group": "P2_1/c", "property": "effective masses", "method": {"name": "r²SCAN without spin–orbit coupling or phonons, as the bare bands' conductivity masses, averaged over each edge's carriers at 300 K", "program": "The DFT code and BoltzTraP2 26.3.1", "known_error": "In our tests against HSE06 with spin–orbit coupling, r²SCAN's mean masses were 8% off for the electrons of 12 semiconductors and 13% off for the holes of nine, which were mostly too light."}, "notes": ["A carrier's mass is the harmonic mean over directions.", "The distance to the next band is the least at one k-point, among the states within 0.1 eV of the edge.", "Values are capped at 50 mₑ. A heavier mass is only rough, and the interpolation's noise can make it far too light.", "The remaining notes are on the crystal's structure and ground state.", "The gap in r²SCAN is typically 20 to 30% too narrow, by our tests."], "caution": "The crystal's structure or ground state is in some doubt; see the notes after the results.", "values": {"electron_mass_mₑ": 0.57, "electron_masses_by_direction_mₑ": {"along c": 0.3, "along b": 0.54, "normal to the bc plane": "over 50"}, "electron_density_of_states_mass_mₑ": 1.8, "effective_density_of_conduction_states_at_300_K_per_cm3": 5.8e+19, "conduction_bottom_at": "Γ", "distance_to_the_next_conduction_band_eV": 1.62, "hole_mass_mₑ": 2.2, "hole_masses_by_direction_mₑ": {"at 5° from c": 1.5, "along b": 1.9, "at 5° from the normal to the bc plane": 5.9}, "hole_density_of_states_mass_mₑ": 2.0, "effective_density_of_valence_states_at_300_K_per_cm3": 7.2e+19, "valence_top_at": "Γ", "distance_to_the_next_valence_band_eV": 0.03}, "structure": {"cell": {"a": 5.855, "b": 4.983, "c": 5.572, "beta": 108.23}, "sites": [["Ca", "2a", 0, 0, 0], ["W", "2d", 0.5, 0, 0.5], ["O", "4e", 0.1941, 0.1431, 0.4031], ["O", "4e", 0.3954, 0.7207, 0.6969]], "relaxed_in": "r²SCAN", "starting_structure": "a calculated one from the Alexandria database"}, "ground_state": {"method": "r²SCAN", "program": "dft", "energy_above_hull_meV_per_atom": 141, "magnetic_order": "none"}, "notes_on_the_results": {"notes": ["Electrons, whose edge lies at Γ: 0.30 mₑ along c, 0.54 along b and 240 normal to the bc plane, with a harmonic mean of 0.57. Their density-of-states mass, with all bands and valleys, is 1.75 mₑ. At the edge's own wavevector, the next band lies 1.68 eV higher. Among the states within 0.1 eV of the edge, that vertical distance falls to about 1.62 eV.", "The remaining notes are on the crystal's structure and ground state.", "The crystal lies 141 meV per atom above another structure of this formula, a measured one (COD 9009627) in space group I4_1/a."]}, "run_times": {"this_property": ["r²SCAN single point with band energies (12 atoms, 60 k-points, bands at 102 k-points): 18 s on 4 vCPUs (AMD EPYC).", "r²SCAN single point with band energies, 4 runs (12 atoms, 60 k-points): from 7 s (bands at 267 k-points) to 9 s (bands at 320 k-points) on 16 vCPUs (AMD EPYC), summing to 30 s.", "BoltzTraP2, band interpolation and Boltzmann transport (12 atoms, 5 bands, 600 irreducible k-points): 9 s on 4 vCPUs (Intel Xeon).", "Together these used 9.8 vCPU-minutes."]}}